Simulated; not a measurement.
{"material": "amorphous SiO₂/largely crystalline HfO₂ with an oxide layer of 75% Lu and 25% Be", "family": "dipole layers between amorphous silica and largely crystalline hafnia", "design": {"dopant": "Lu", "codopant": "Be", "share": 25}, "added_cations_1e14_per_cm2": {"Be": 1.81, "Lu": 5.44}, "method": "Learned potentials made this structure. NEP89 quenched the two films, and PET-MAD relaxed them, and then, with every mass set to 25 u, melted the middle of the stack at 5000 K, held it at 3200 K for 4.5 ps, cooled it to 1400 K in 9 ps and then to 100 K, and relaxed it. r²SCAN at 500 eV (PAW, Γ point, dipole correction) then relaxed it for up to 12 steps, towards 0.12 eV/Å. Atoms tagged 0 stayed where the potentials put them, and those tagged 2 moved as one body. The undoped stacks' and crystalline oxides' values were calculated beforehand in the DFT code, with the same PAW files. A threshold shift is the vacuum step of a blank, which is the same stack with a layer of HfO₂, less this stack's.", "check_against_measurements": "This method missed its check: for six elements, differences between mean shifts were 0.32 V off, where 0.25 was allowed and predicting no change gives 0.44. That supports a large change's direction, and not its size. The other quantities are unchecked. No measured shift was compared for Be. No measured shift was compared for Lu.", "limits": "There is no silicon channel, gate metal or fixed charge, and the layer was put at the interface by hand. The potentials have no explicit long-range electrostatics. PET-MAD's energies favour large dipoles more than r²SCAN's do, so it probably exaggerates differences between layers. The slab's free faces can set its gap. The melt's height is fixed by an assumed volume for each oxide, which the added thickness mostly repeats.", "note": "This is one small glass. Its step scatters from glass to glass by 0.6 to 1.2 V, depending on the layer, so only the mean of many is a prediction. A state's shares are as the DFT code divides it among the atoms, and another division would give other shares.", "zero_of_the_shifts": "The blank only adds HfO₂ to HfO₂, which should shift nothing, yet its vacuum step lies 0.26 ± 0.05 V from that of the stack with no layer, for an unknown cause. So the zero of these shifts is unsure by about that much, and those from the blank were mostly more negative than the measured ones. This layer's mean shift is negative from the blank and positive from the stack with no layer, so the calculation doesn't show which way it moves a threshold.", "threshold_shift_of_all_cells_V": {"mean": -0.246, "standard_error": 0.077, "cells": 128, "mean_from_the_stack_with_no_layer": 0.019}, "r2SCAN": {"vacuum_step_hafnia_less_silica_eV": 0.267, "slab_gap_eV": 3.527, "highest_filled_state_shares": {"O": 0.91, "Si": 0.0, "Hf": 0.02, "Lu": 0.06, "Be": 0.0}, "lowest_empty_state_shares": {"O": 0.7, "Si": 0.19, "Hf": 0.06, "Lu": 0.04, "Be": 0.0}, "threshold_shift_V": -1.558, "largest_force_left_eV_per_angstrom": 0.083, "dopants": {"Be": {"effective_coordination_number": 3.43, "oxygen_bond_angstrom": 1.622, "share_of_its_oxygens_on_Si": 0.14, "share_of_its_oxygens_on_Hf": 0.86}, "Lu": {"effective_coordination_number": 4.98, "oxygen_bond_angstrom": 2.198, "share_of_its_oxygens_on_Si": 0.32, "share_of_its_oxygens_on_Hf": 0.79}}, "Si_O_Si_bridges": 44, "oxygens_on_one_Si": 8, "O_O_bonds": 0}, "structure_from_the_learned_potentials": {"cell_angstrom": [10.5, 10.5, 29.0], "elements": "O Si O Si O O O Si Si Si Si O O O O O O O Si O O O O O O O O Si Si O O O Si Si Si Si O O O O O Si O Si Si O O Si O O O Si Si Si O O Si O O O O O O O O O O Si Si O O Si O O O Hf Hf O O O O Hf Hf O O Hf O O O Hf Hf O Hf O O O O O O Hf Hf Hf O Hf Hf O O O O O O O O O Hf Hf Hf O O O O Hf Hf O O O Hf O O Hf O Hf Hf O Hf O O O O Hf O O O O O Lu O Lu O Be O Lu O Lu Lu O O O O O Lu Be O", "tags": "0001110010001000011100110010001011000011000011100001111111001111101111101221112211222212211111211122221112111111111222212222221111212121221222221111111111111111111", "positions_angstrom": [[5.39, 8.342, 6.008], [2.246, 3.444, 6.092], [2.34, 6.485, 8.076], [3.562, 8.998, 11.075], [9.123, 5.149, 10.897], [7.725, 7.73, 12.216], [1.194, 2.421, 5.375], [0.856, 8.887, 6.591], [7.747, 4.52, 10.213], [4.861, 2.137, 6.707], [2.404, 6.354, 6.447], [0.125, 1.775, 7.7], [9.526, 9.111, 10.837], [1.341, 10.381, 6.153], [5.27, 7.155, 8.324], [6.27, 3.005, 6.719], [5.158, 4.375, 8.567], [3.074, 4.005, 9.988], [2.022, 1.126, 11.213], [5.523, 6.445, 12.916], [3.773, 2.955, 5.8], [7.704, 4.504, 8.602], [9.072, 9.567, 13.573], [3.349, 5.009, 12.534], [3.962, 6.274, 6.078], [1.108, 8.76, 8.188], [2.47, 8.02, 10.326], [6.443, 4.4, 7.572], [5.823, 9.786, 6.622], [7.312, 9.922, 6.033], [7.766, 0.409, 10.498], [1.628, 7.661, 5.852], [4.712, 5.08, 13.422], [5.301, 2.224, 12.433], [0.986, 2.712, 8.68], [5.941, 8.342, 9.18], [6.418, 5.698, 6.579], [5.719, 9.681, 8.251], [3.188, 0.069, 10.748], [10.289, 7.391, 12.878], [4.353, 1.982, 8.258], [0.433, 1.247, 6.196], [5.031, 0.62, 6.148], [8.786, 10.09, 6.586], [9.172, 8.496, 12.342], [5.038, 8.58, 10.523], [4.277, 1.244, 13.181], [1.553, 7.498, 9.09], [9.752, 8.802, 6.323], [9.444, 0.815, 5.734], [1.853, 4.984, 5.757], [2.53, 4.079, 11.516], [0.097, 5.178, 10.263], [7.064, 6.264, 12.338], [1.304, 0.345, 12.445], [2.352, 2.558, 11.998], [7.978, 1.674, 11.494], [4.959, 2.576, 10.833], [0.121, 3.906, 9.327], [8.699, 10.322, 8.201], [7.517, 8.338, 9.487], [6.696, 5.54, 10.898], [7.297, 10.017, 17.391], [0.324, 6.628, 9.662], [1.383, 1.658, 9.84], [2.088, 3.343, 7.691], [1.053, 4.838, 11.555], [8.445, 9.687, 9.707], [4.408, 3.184, 9.407], [7.642, 2.996, 10.612], [9.373, 1.887, 12.21], [5.295, 6.881, 6.722], [5.853, 1.702, 16.196], [7.742, 0.446, 23.621], [7.414, 9.196, 21.808], [0.497, 7.7, 14.789], [0.504, 3.994, 16.253], [1.307, 7.416, 19.969], [10.183, 0.451, 23.57], [4.886, 9.202, 21.612], [2.357, 9.373, 18.515], [1.737, 0.291, 16.891], [1.052, 3.946, 22.097], [2.492, 3.945, 23.623], [4.933, 7.45, 23.57], [8.888, 5.696, 23.197], [4.437, 5.625, 14.908], [7.742, 3.946, 23.625], [2.165, 2.196, 21.809], [2.081, 5.519, 19.232], [0.342, 9.139, 19.309], [2.511, 4.321, 15.947], [7.141, 9.203, 19.281], [5.966, 3.973, 17.396], [2.492, 0.445, 23.623], [8.716, 1.0, 15.541], [3.814, 6.725, 19.032], [1.89, 1.452, 15.125], [7.414, 2.197, 21.81], [3.637, 5.695, 23.198], [3.638, 9.194, 23.197], [6.302, 3.947, 22.098], [3.62, 4.303, 18.645], [5.643, 5.208, 18.946], [8.166, 9.59, 15.63], [2.164, 9.196, 21.808], [0.987, 3.909, 19.965], [10.355, 3.215, 14.501], [1.105, 9.629, 15.03], [6.794, 0.565, 20.025], [0.024, 10.046, 17.576], [5.118, 9.416, 18.446], [0.823, 2.241, 17.523], [6.053, 7.696, 20.05], [10.473, 2.271, 19.383], [1.051, 0.446, 22.097], [8.888, 2.196, 23.198], [10.183, 3.951, 23.567], [10.137, 2.203, 21.613], [7.868, 5.318, 13.328], [7.743, 7.446, 23.622], [1.052, 7.446, 22.095], [8.888, 9.196, 23.197], [2.492, 7.444, 23.621], [10.136, 9.205, 21.611], [10.136, 5.705, 21.612], [3.86, 8.555, 19.654], [2.444, 7.111, 15.071], [8.986, 8.304, 19.042], [2.786, 0.174, 13.939], [2.164, 5.695, 21.808], [5.224, 10.443, 16.688], [6.302, 7.446, 22.097], [3.708, 9.71, 15.476], [6.301, 0.445, 22.096], [8.525, 2.255, 19.009], [7.415, 5.695, 21.811], [10.183, 7.451, 23.568], [9.093, 4.244, 16.933], [3.637, 2.195, 23.199], [4.887, 2.202, 21.614], [4.932, 3.95, 23.57], [4.933, 0.448, 23.569], [4.886, 5.705, 21.613], [3.575, 1.084, 17.391], [4.091, 3.109, 16.913], [7.092, 6.256, 18.115], [7.676, 2.62, 16.992], [3.539, 8.87, 12.72], [2.933, 5.672, 15.402], [5.399, 3.65, 13.248], [4.488, 7.929, 14.452], [0.721, 0.522, 19.998], [9.049, 6.378, 17.6], [9.867, 4.844, 13.3], [6.483, 3.709, 20.008], [0.779, 5.619, 17.764], [0.136, 5.71, 15.047], [6.75, 1.549, 12.548], [6.229, 9.1, 15.2], [10.224, 1.131, 14.001], [7.264, 2.195, 20.051], [9.313, 7.914, 15.985]]}, "structure_after_r2SCAN": {"cell_angstrom": [10.5, 10.5, 29.0], "elements": "O Si O Si O O O Si Si Si Si O O O O O O O Si O O O O O O O O Si Si O O O Si Si Si Si O O O O O Si O Si Si O O Si O O O Si Si Si O O Si O O O O O O O O O O Si Si O O Si O O O Hf Hf O O O O Hf Hf O O Hf O O O Hf Hf O Hf O O O O O O Hf Hf Hf O Hf Hf O O O O O O O O O Hf Hf Hf O O O O Hf Hf O O O Hf O O Hf O Hf Hf O Hf O O O O Hf O O O O O Lu O Lu O Be O Lu O Lu Lu O O O O O Lu Be O", "tags": "0001110010001000011100110010001011000011000011100001111111001111101111101221112211222212211111211122221112111111111222212222221111212121221222221111111111111111111", "positions_angstrom": [[5.39, 8.342, 6.008], [2.246, 3.444, 6.092], [2.34, 6.485, 8.076], [3.57, 8.955, 11.057], [9.112, 5.097, 10.883], [7.764, 7.599, 12.129], [1.194, 2.421, 5.375], [0.856, 8.887, 6.591], [7.733, 4.48, 10.206], [4.861, 2.137, 6.707], [2.404, 6.354, 6.447], [0.125, 1.775, 7.7], [9.551, 9.05, 10.754], [1.341, 10.381, 6.153], [5.27, 7.155, 8.324], [6.27, 3.005, 6.719], [5.158, 4.375, 8.567], [3.069, 3.993, 9.969], [2.037, 1.091, 11.179], [5.544, 6.339, 12.936], [3.773, 2.955, 5.8], [7.704, 4.504, 8.602], [8.927, 9.537, 13.413], [3.375, 4.968, 12.489], [3.962, 6.274, 6.078], [1.108, 8.76, 8.188], [2.491, 7.985, 10.3], [6.443, 4.4, 7.572], [5.823, 9.786, 6.622], [7.312, 9.922, 6.033], [7.814, 0.379, 10.507], [1.628, 7.661, 5.852], [4.71, 4.977, 13.421], [5.265, 2.128, 12.409], [0.986, 2.712, 8.68], [5.941, 8.342, 9.18], [6.418, 5.698, 6.579], [5.719, 9.681, 8.251], [3.197, 0.022, 10.716], [10.355, 7.423, 12.752], [4.353, 1.982, 8.258], [0.433, 1.247, 6.196], [5.031, 0.62, 6.148], [8.786, 10.09, 6.586], [9.175, 8.43, 12.254], [5.058, 8.568, 10.523], [4.231, 1.119, 13.091], [1.553, 7.498, 9.09], [9.752, 8.802, 6.323], [9.444, 0.815, 5.734], [1.853, 4.984, 5.757], [2.528, 4.046, 11.499], [0.093, 5.174, 10.274], [7.071, 6.166, 12.334], [1.258, 0.297, 12.346], [2.35, 2.525, 11.969], [7.963, 1.66, 11.483], [4.943, 2.54, 10.817], [0.121, 3.906, 9.327], [8.699, 10.322, 8.201], [7.518, 8.327, 9.444], [6.667, 5.474, 10.884], [7.164, 9.717, 17.263], [0.327, 6.614, 9.655], [1.416, 1.644, 9.804], [2.088, 3.343, 7.691], [1.045, 4.791, 11.55], [8.457, 9.661, 9.688], [4.408, 3.179, 9.408], [7.615, 2.948, 10.559], [9.339, 1.985, 12.221], [5.295, 6.881, 6.722], [5.708, 1.479, 16.12], [7.584, 0.1, 23.354], [7.255, 8.85, 21.541], [0.456, 7.465, 14.677], [0.434, 3.81, 16.189], [1.247, 7.145, 19.729], [10.024, 0.104, 23.303], [4.727, 8.856, 21.344], [2.183, 9.071, 18.258], [1.634, 0.055, 16.758], [0.893, 3.6, 21.83], [2.333, 3.598, 23.356], [4.774, 7.104, 23.303], [8.729, 5.35, 22.93], [4.383, 5.499, 14.893], [7.583, 3.6, 23.358], [2.006, 1.85, 21.542], [1.941, 5.231, 19.066], [0.18, 8.828, 19.055], [2.444, 4.143, 15.888], [6.955, 8.815, 19.085], [5.803, 3.834, 17.18], [2.334, 0.099, 23.356], [8.573, 0.81, 15.443], [3.651, 6.451, 18.691], [1.884, 1.279, 15.039], [7.256, 1.851, 21.542], [3.478, 5.349, 22.931], [3.479, 8.848, 22.929], [6.143, 3.601, 21.831], [3.51, 4.02, 18.595], [5.498, 5.043, 18.769], [8.067, 9.403, 15.525], [2.006, 8.85, 21.541], [0.812, 3.593, 19.7], [10.262, 2.914, 14.53], [0.998, 9.466, 14.828], [6.624, 0.22, 19.766], [-0.14, 9.758, 17.327], [4.953, 9.061, 18.293], [0.705, 1.985, 17.343], [5.897, 7.234, 19.806], [10.285, 1.957, 19.175], [0.892, 0.1, 21.83], [8.729, 1.85, 22.931], [10.024, 3.605, 23.3], [9.978, 1.857, 21.346], [7.853, 5.171, 13.291], [7.584, 7.1, 23.355], [0.893, 7.1, 21.828], [8.729, 8.85, 22.93], [2.333, 7.098, 23.354], [9.977, 8.859, 21.344], [9.977, 5.358, 21.344], [3.611, 8.233, 19.43], [2.382, 6.94, 15.072], [8.84, 7.976, 18.825], [2.742, 0.014, 13.849], [2.006, 5.348, 21.541], [5.112, 10.215, 16.617], [6.143, 7.1, 21.83], [3.584, 9.529, 15.402], [6.142, 0.099, 21.829], [8.347, 1.966, 18.772], [7.256, 5.349, 21.544], [10.024, 7.105, 23.3], [8.982, 4.064, 16.78], [3.478, 1.849, 22.932], [4.728, 1.855, 21.347], [4.773, 3.604, 23.302], [4.774, 0.101, 23.302], [4.727, 5.358, 21.346], [3.46, 0.806, 17.353], [3.956, 2.849, 16.864], [6.866, 6.149, 17.758], [7.523, 2.482, 16.799], [3.509, 8.747, 12.674], [2.88, 5.507, 15.392], [5.363, 3.536, 13.254], [4.414, 7.762, 14.43], [0.562, 0.199, 19.731], [8.841, 6.179, 17.364], [9.767, 4.381, 13.187], [6.339, 3.423, 19.741], [0.642, 5.436, 17.593], [0.122, 5.444, 14.783], [6.732, 1.493, 12.517], [6.124, 8.946, 15.057], [10.162, 0.891, 13.96], [7.086, 1.876, 19.799], [9.217, 7.686, 15.751]]}, "run_times": ["melt and quench of 2 cells with the learned potential PET-MAD, 64 runs (163 atoms): 2,660 to 5,688 s each on 4 vCPUs (AMD EPYC, Intel Xeon).", "r²SCAN relaxation, 128 runs (163 atoms): 134 to 571 s each on 16 vCPUs (AMD EPYC, Intel Xeon).", "HSE06 single point, 4 runs (163 atoms): 427 to 854 s each on 16 vCPUs (AMD EPYC, Intel Xeon)."]}